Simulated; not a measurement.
{"formula": "ScCrO4", "space_group": "C222_1", "property": "magnetocrystalline anisotropy and orbital moments", "method": {"name": "r²SCAN with spin–orbit coupling, by second variation with a local stand-in for r²SCAN's exchange–correlation kernel in the spins' response", "program": "dft", "known_error": "On insulators with first-row d³ or high-spin d⁵ ions in our tests, it missed the measured anisotropy by up to 0.35 meV per magnetic atom."}, "notes": ["These values belong to the calculated collinear order, which may well not be the real one, and another order would have others.", "The finest k-mesh has 2,880 points, with 92 empty bands and a smearing of 0.1 eV.", "The remaining notes are on the crystal's structure and ground state.", "r²SCAN+U can choose the wrong magnetic order, or give one to a crystal that really has none.", "With a U, an order of the d orbitals can distort a crystal far more than it really does."], "caution": "Some of these results are doubtful; see the notes after them.", "structure": {"cell": {"a": 5.645, "b": 8.278, "c": 6.522}, "sites": [["Sc", "4a", 0.0019, 0, 0], ["Cr", "4b", 0, 0.3612, 0.25], ["O", "8c", 0.0029, 0.2524, 0.0388], ["O", "8c", 0.2391, 0.0232, 0.7479]], "relaxed_in": "r²SCAN+U (U = 1 eV on Cr)", "starting_structure": "a calculated one from the Alexandria database"}, "values": {"anisotropy_constant_MJ_per_m3": null}, "ground_state": {"method": "r²SCAN+U", "program": "dft", "energy_above_hull_meV_per_atom": 85, "magnetic_order": "ferromagnetic", "kind_of_order_is_decided_in_this_method": false}, "notes_on_the_results": {"notes": ["None of the figures below is given as a value, since r²SCAN loses the gap that the crystal has in its ground state.", "Spin–orbit coupling is added to the collinear state by second variation. In r²SCAN the spin moments within atomic spheres are Cr 0.77 μB. This calculation leaves out the U, so its moments and gap differ from the ground state's. The net spin moment gives μ₀M = 0.15 T.", "The easiest direction comes out as b. Spins along a cost 0.0231 meV per magnetic atom more, and along c, the hardest, 0.0371. The barrier between the first two is K = 0.049 MJ/m³, to within about 0.001 from the k-points and their smearing.", "Orbital moments within atomic spheres, in second variation, with the spins along b and then along a, and positive where parallel to the atom's spin: Cr −0.008 and −0.015 μB.", "The remaining notes are on the crystal's structure and ground state.", "The crystal's structure is within 0.1 Å of space group Cmcm.", "The crystal's relaxation began in space group Cmcm with 12 atoms in the primitive cell, and didn't keep that symmetry.", "Another structure of this formula, one built by analogy with a form of ScVO₄, in space group I4_1/amd, lies 27 meV per atom below the crystal.", "The magnetic order is undecided, since the lowest states are too close to rank with confidence.", "The gap depends on the order: in r²SCAN+U and on the same k-points, another state, with opposed spins and no net moment, has a gap that is 0.21 eV wider.", "In our tests on oxides of tetravalent or pentavalent Cr, so narrow a gap in r²SCAN with a U was typically a quarter of HSE06's. So it may be several times too narrow, though the only one that we could set against measurement was too wide."]}, "run_times": {"this_property": ["r²SCAN single point with force-theorem magnetic anisotropy (12 atoms, 128 k-points, spin-polarised): 3.7 min on 4 vCPUs (AMD EPYC).", "r²SCAN single point with force-theorem magnetic anisotropy, 2 runs (12 atoms, 360 k-points, spin-polarised): 58 s and 3.1 min (2,880-point k-mesh for the non-self-consistent bands) on 16 vCPUs (AMD EPYC).", "pymatgen, Ewald sums of magnetic dipoles: 1 s on 4 vCPUs (AMD EPYC).", "Together these used 81 vCPU-minutes."]}}